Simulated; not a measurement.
{"formula": "Zn2SiSe4", "space_group": "I-42m", "property": "Bader charges", "method": {"name": "r²SCAN, with Bader's analysis of the density", "program": "our DFT code", "known_error": "In our tests on over 100 crystals, our DFT code's and VASP's mean charges of an element differed by 0.01 e in the median, and by about 0.3 e at most, in perchlorates, where our DFT code's match a calculation with all the electrons."}, "notes": ["A Bader charge is not an oxidation state: in a salt it's usually smaller, and in an alloy it also counts how the atoms share the space.", "Our own script averages the atoms' charges, and gives any maximum of the density on a bond between two like atoms of a non-metal or metalloid to those atoms.", "The remaining notes are on the crystal's structure and ground state.", "The gap in r²SCAN is typically 20 to 30% too narrow, by our tests."], "values": {"mean_charges_e": {"Zn": 0.83, "Si": 2.22, "Se": -0.97}, "mean_basin_volumes_Å3": {"Zn": 14.7, "Si": 8.5, "Se": 32.5}}, "structure": {"cell": {"a": 5.719, "c": 10.269}, "sites": [["Zn", "4d", 0, 0.5, 0.25], ["Si", "2a", 0, 0, 0], ["Se", "8i", 0.2429, 0.2429, 0.1135]], "relaxed_in": "r²SCAN", "starting_structure": "a calculated one, made by putting other elements into a structure from the Materials Project or the Crystallography Open Database and relaxing it with the learned potential PET-OMat"}, "ground_state": {"method": "r²SCAN", "program": "our DFT code", "energy_above_hull_meV_per_atom": 12, "magnetic_order": "none"}, "run_times": {"this_property": ["Our DFT code, r²SCAN single point with Bader charges (7 atoms, 245 k-points): 16 s on 4 vCPUs (AMD EPYC)."]}}